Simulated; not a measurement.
{"formula": "SrScOsO6", "space_group": "P312", "property": "refractive index and optical absorption", "method": {"name": "r²SCAN by independent particles, moved to HSE06's gap, without excitons, local fields, phonons or spin–orbit coupling", "program": "dft", "known_error": "In our test on PbTe, whose gap spin–orbit coupling nearly closes, this method falsely made it a solar cell of 28% efficiency."}, "notes": ["Spin–orbit coupling, which is left out, may change the gap and this spectrum.", "The onsets share the error of HSE06's gap. In our one test on a magnet of a 4d or 5d metal HSE06's gap was about 2 eV wider than the measured one, and in 44 magnetic insulators of 3d metals it missed by 0.7 eV on average.", "Coordinates of k are in the reciprocal axes of the conventional cell.", "The remaining notes are on the crystal's structure and ground state.", "The magnetic orders were compared without spin–orbit coupling, which is strong on Os, and can change which is lowest.", "r²SCAN can choose the wrong magnetic order, or give one to a crystal that really has none."], "caution": "Some of these results are doubtful; see the notes after them.", "structure": {"cell": {"a": 5.299, "c": 5.277}, "sites": [["Sr", "1a", 0, 0, 0], ["Sc", "1d", "1/3", "2/3", 0.5], ["Os", "1f", "2/3", "1/3", 0.5], ["O", "6l", 0.388, 0.029, 0.7028]], "relaxed_in": "r²SCAN", "starting_structure": "a calculated one from the Alexandria database"}, "values": {"refractive_index_at_long_wavelengths": 2.74, "electronic_permittivity": 7.55, "refractive_index_at_589_nm": 0.91, "refractive_index_at_589_nm_by_polarisation": {"across c": 0.0, "along c": 1.67}, "birefringence_at_long_wavelengths": 0.644, "birefringence_at_589_nm": 1.689, "abbe_number": null, "onset_of_direct_absorption_at_1_per_μm_eV": 1.4, "onset_above_band_gap_eV": 0.15, "onset_of_direct_absorption_at_10_per_μm_eV": 1.42, "direct_absorption_at_589_nm_per_μm": 0, "efficiency_of_an_ideal_solar_cell_0.5_μm_thick_by_direct_absorption_percent": 17.5}, "ground_state": {"method": "r²SCAN", "program": "dft", "energy_above_hull_meV_per_atom": 47, "magnetic_order": "ferromagnetic", "kind_of_order_is_decided_in_this_method": false}, "notes_on_the_results": {"notes": ["Spin–orbit coupling takes much of r²SCAN's gap, so this spectrum, which lacks it, may be far from the real one.", "Every transition is moved up by 1.21 eV, which makes the least direct gap 1.40 eV, as in HSE06. The band gap in HSE06 is 1.25 eV, and without phonons nothing is absorbed between the two.", "The transition across r²SCAN's least direct gap, at a point near k = (0.33, −0.01, 0.02), is weak: its Kane energy 2|p|²/m is 0.05 eV, as a mean over polarisations (0.07 across c and 0.00 along c). No transition at that point up to 3.0 eV higher has a mean Kane energy of 1 eV. But absorption is strong just above that gap, so the transition across the least direct gap doesn't describe the edge.", "The polarisations' onsets lie close together: their spread, from where one reaches 1 per μm to where all do, is 0.02 eV.", "Up to 8 eV, the mean ε₂, smoothed by 0.1 eV, has peaks of 17 at 1.6 eV, 7.7 at 4.3 eV and 2.8 at 5.9 eV.", "Light of 589 nm lies above the direct gap, so the index there is the real part of a complex one, which we haven't tested and which can change fast with the wavelength. The mean index rises by 0.8914 from 656 to 486 nm, for an Abbe number of -0.1, which doesn't count, since the crystal absorbs at or near those wavelengths.", "The mean indices, the absorption, its onsets and the efficiency are from n and k averaged over the three principal polarisations, whose permittivities are the eigenvalues of the complex tensor. The electronic permittivity is the mean of those eigenvalues in the static limit, and so needn't be the mean index squared. At 589 nm the three polarisations have indices of 0.00, 1.05 and 1.69, and coefficients 4πk/λ of 24, under 0.01 and under 0.01 per μm. The calculated state has less symmetry than the space group, so the principal polarisations aren't those that the space group singles out, and this spectrum is that of one domain. A figure across c is from ε averaged over that plane. Where the polarisations differ much, a real film or powder can be far from their mean, depending on its grains' size and orientation. For the first polarisation, ε₁ is negative, with next to no ε₂, so no transition absorbs that light and it is reflected. The index, which is the real part of a complex one, is then nearly zero. The coefficient only says how fast the light dies away inside the crystal, and counts as zero in the mean. Strong transitions at lower photon energies push at least one polarisation's ε₁ near or below zero there. Local fields and those transitions' lifetimes would move and weaken that resonance, so the values at this wavelength are only rough.", "Sunlight (AM1.5G) offers 37.6 mA/cm² above the band gap of 1.25 eV, of which a film 500 nm thick on a mirror, with no reflection at its front, absorbs 20.3 by direct transitions. With only the radiative loss of a perfect absorber with that gap, a film's efficiency would be 17.5%. That is as uncertain as the absorption near the edge.", "At photon energies where a polarisation has a negative ε₁ and an ε₂ under 0.05, it reflects light and hardly absorbs it, so its k counts as zero in the absorption, the onsets and the efficiency. That holds for a uniform film, and for these smeared lines, which have no far tails. Lines with tails could absorb much of that light, and so could a film of very fine grains, unless all three ε₁ are negative. Counting that k would raise the efficiency from 17.5 to 20.0%.", "The shift exceeds the gap that it corrects, so the strength of the absorption near the edge is uncertain. Where that absorption is strong, the index is uncertain too, even at long wavelengths. In a magnet one shift for all transitions is crude, and those within an ion's own shell, which colour many such crystals, are missing. Its magnetic order, with its orbitals, has less symmetry than the given structure, and so adds to any difference between polarisations. Domains, or warmth, would average that part out. If p, d or f levels of Os form a band edge, spin–orbit coupling mixes them, which can brighten a weak or forbidden transition, though not one that parity forbids.", "The order of its orbitals, or a slight distortion, splits polarisations that the given structure makes alike, so the spread of the onsets is unsure, and the birefringence may owe something to that order.", "HSE06 can hold up moments and open a false gap in a compound of a 4d or 5d metal that is really a metal, as many ruthenates and molybdates are.", "The remaining notes are on the crystal's structure and ground state.", "The magnetic order is undecided, since the lowest states are too close to rank with confidence.", "A distortion to a lower symmetry strains the crystal by up to 0.9% and shifts atoms by up to 0.03 Å, which is averaged out in the structure that is given.", "Without a U, the gap in r²SCAN of a compound with moments on an open d shell can be several times too narrow."]}, "run_times": {"this_property": ["HSE06 single point with band energies (9 atoms, 4×4×4 k-mesh, bands at 7 k-points, spin-polarised): 86 s on 16 vCPUs (Intel Xeon).", "r²SCAN single point with independent-particle optics (9 atoms, 672 k-points, 336-point k-mesh for the optics, 80 bands, k·p interpolation between the k-points, spin-polarised): 76 s on 16 vCPUs (Intel Xeon).", "r²SCAN single point with independent-particle optics (9 atoms, 672 k-points, 1 k-point for the optics, 27 empty bands, spin-polarised): 2.2 min on 16 vCPUs (Intel Xeon).", "Together these used 78 vCPU-minutes."]}}